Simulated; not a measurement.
{"formula": "CrW2Se4S2", "space_group": "Pc", "property": "band gap", "method": {"name": "HSE06, without phonons or spin–orbit coupling", "program": "dft", "known_error": "In our tests HSE06 left no gap in two magnets that are measured to have one of about 1 eV or more."}, "notes": ["The calculation keeps the crystal's symmetry, so it could miss a gap that needs orbitals or charges to order, or atoms to pair.", "The remaining notes are on the crystal's structure and ground state.", "Without a U, r²SCAN+rVV10 can turn an insulating sulfide or selenide with moments into a metal, as r²SCAN did GaV₄S₈ in our tests, though most such metals had no gap in HSE06 either.", "r²SCAN+rVV10 can give a metal moments that are too large, or that the real one lacks, and can choose the wrong order."], "structure": {"cell": {"a": 19.093, "b": 3.265, "c": 5.65, "beta": 95.67}, "sites": [["Cr", "2a", 0, 0.2468, 0], ["W", "2a", 0.326, 0.25, 0.7767], ["W", "2a", 0.672, 0.25, 0.5588], ["Se", "2a", 0.2377, 0.2499, 0.4138], ["Se", "2a", 0.4142, 0.25, 0.4727], ["Se", "2a", 0.5838, 0.25, 0.8627], ["Se", "2a", 0.7604, 0.2499, 0.9217], ["S", "2a", 0.0747, 0.2537, 0.6917], ["S", "2a", 0.9252, 0.2535, 0.6417]], "relaxed_in": "r²SCAN+rVV10", "starting_structure": "a calculated one from the Alexandria database"}, "values": {"band_gap_eV": 0.0}, "ground_state": {"method": "r²SCAN+rVV10", "program": "dft", "energy_above_hull_meV_per_atom": 111, "band_gap_eV": 0.0, "band_gap_with_spin_orbit_eV": 0.0, "magnetic_order": "antiferromagnetic"}, "notes_on_the_results": {"notes": ["The remaining notes are on the crystal's structure and ground state.", "The crystal's structure is within 0.1 Å of space group R3m.", "The crystal's relaxation began in space group P3m1 with 9 atoms in the primitive cell, and didn't keep that symmetry.", "The ground state's Fermi level lies about 0.7 eV below a gap of about 0.6 eV, with 4 holes between them for every 36 atoms."]}, "run_times": {"this_property": ["HSE06 single point with band energies, 2 runs (36 atoms, 12 k-points, bands at 8 k-points, spin-polarised): 5.8 to 6.3 min each on 32 vCPUs (AMD EPYC).", "PBEsol+U single point, 4 runs (36 atoms, 9 k-points, spin-polarised): 48 to 65 s each on 4 vCPUs (AMD EPYC), summing to 3.8 min.", "PBEsol+U search for the lowest filling of the orbitals (36 atoms, 9 k-points, spin-polarised, light settings): 3.6 min on 16 vCPUs (AMD EPYC).", "Together these used 7.7 vCPU-hours."]}}